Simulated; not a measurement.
{"formula": "DySBr", "space_group": "Pmmn", "property": "surface energy and band edges", "of": {"face": "(0 1 3)", "termination": "Br, with half a plane of S at 0.92 Å, Dy at 1.73 Å and Br at 2.39 Å beneath it as cut"}, "method": {"name": "r²SCAN+rVV10 on a slab, with HSE06 for the band edges that are marked so", "program": "our DFT code", "known_error": "In our tests on ten faces, ionisation energies were on average 0.4 eV off in HSE06 and 0.8 in r²SCAN, and up to 1.1 and 1.7 too low (MgO), and seven faces' affinities 0.3 and 0.4 eV off on average, and up to 0.9 and 1.2; the surface energy is untested."}, "notes": ["Layers, chains or molecules can stay where the learned potential left them, with forces under the limit, so the outer atoms' moves are unsure.", "The cut isn't flat, but goes round some atoms.", "The cut breaks 2.8 Dy–S (2.71 Å) bonds per nm², for the two new faces together.", "The band edges leave out the 4f levels of Dy, which may really lie in the gap and set the ionisation energy or the affinity.", "The slab is bare and stoichiometric. A learned potential (PET-OMat) chose its cut and starting positions, from which r²SCAN+rVV10 relaxed it, with its middle held. A reconstruction may have been missed.", "The remaining notes are on the crystal's structure and ground state.", "Dy is calculated as trivalent, with its 4f electrons held in the core, so their moment and levels are left out. Its PAW file is pslibrary's, regenerated with an added f projector that was set by agreement with VASP.", "The gap in r²SCAN+rVV10 is usually too narrow, but the 4f levels that are left out, above all Pr's and Tb's, can really lie inside a wide gap, and make the real one narrower still."], "structure": {"origin_choice": 2, "cell": {"a": 4.049, "b": 5.351, "c": 7.995}, "sites": [["Dy", "2a", 0.25, 0.25, 0.1414], ["S", "2b", 0.25, 0.75, 0.0886], ["Br", "2b", 0.25, 0.75, 0.6163]], "relaxed_in": "r²SCAN+rVV10", "starting_structure": "a calculated one from the Materials Project", "slab": {"atoms": 48, "thickness_A": 19.1, "surface_cell": {"a": 4.05, "b": 17.93, "gamma": 90.0}}}, "values": {"surface_energy_J_per_m2": 0.3, "ionisation_energy_eV": 7.09, "electron_affinity_eV": 3.95, "ionisation_energy_hse06_eV": 7.46, "electron_affinity_hse06_eV": 3.72, "gap_at_face_eV": 3.14, "tensile_surface_stress_averaged_over_directions_N_per_m": 0.0, "outer_atoms_move_out_from_slab_middle_A": {"Br": -0.07}}, "ground_state": {"method": "r²SCAN+rVV10", "program": "our DFT code", "energy_above_hull_meV_per_atom": 0, "magnetic_order_without_4f_moments": "none"}, "notes_on_the_results": {"notes": ["Another cut of this face gives 0.32 J/m²."]}, "run_times": {"this_property": ["The learned potential PET-OMat, first guess at the structure, which DFT may not use (6 atoms): 9 s on 4 vCPUs (Intel Xeon).", "The learned potential PET-OMat, screening and relaxations of candidate slabs, 2 runs (at most 128 atoms): 76 s (1 face) and 2.7 min (13 faces) on 16 vCPUs (AMD EPYC).", "Our DFT code, r²SCAN+rVV10 relaxation in a fixed cell (12 atoms, 12 k-points, cell with vacuum, 4 steps): 18 s on 4 vCPUs (AMD EPYC).", "Our DFT code, r²SCAN+rVV10 relaxation in a fixed cell, 5 runs (cell with vacuum): from 11 s (18 atoms, 12 k-points, 4 steps) to 43 s (48 atoms, 4 k-points, 6 steps) on 16 vCPUs (AMD EPYC), summing to 2.4 min.", "Our DFT code, r²SCAN+rVV10 single point, 7 runs: from 8 s (6 atoms, 80 k-points) to 32 s (30 atoms, 3 k-points, cell with vacuum) on 4 vCPUs (AMD EPYC), summing to 2.1 min.", "Our DFT code, r²SCAN+rVV10 single point, 4 runs (10 k-points, cell with vacuum): from 19 s (30 atoms) to 31 s (48 atoms) on 16 vCPUs (AMD EPYC), summing to 1.7 min.", "Our DFT code, r²SCAN+rVV10 single point with band energies, 3 runs (cell with vacuum): from 14 s (18 atoms, 20 k-points, bands at 33 k-points) to 81 s (48 atoms, 10 k-points, bands at 21 k-points) on 16 vCPUs (AMD EPYC), summing to 2.5 min.", "Our DFT code, r²SCAN+rVV10 single point with band energies, 2 runs (6 atoms, bands at 1 k-point): 6 s (54 k-points) and 7 s (32 k-points) on 4 vCPUs (AMD EPYC).", "Our DFT code, HSE06 single point with band energies (6 atoms, 32 k-points, bands at 2 k-points): 20 s on 16 vCPUs (AMD EPYC).", "Our DFT code, HSE06 single point, 3 runs (cell with vacuum): from 63 s (12 atoms, 9 k-points) to 7.8 min (30 atoms, 3 k-points) on 16 vCPUs (AMD EPYC), summing to 16 min.", "Together these used 7.4 vCPU-hours.", "These runs were for 3 cuts of its faces together."]}}